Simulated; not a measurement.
{"formula": "Ga8As7P", "space_group": "F-43m", "property": "core-level binding energy in X-ray photoemission", "of": {"line": "Ga 2p3/2"}, "method": {"name": "HSE06 without the valence electrons' spin–orbit coupling, with a core electron taken out of one atom in a supercell of 64 atoms, and the valence electrons relaxed (ΔSCF)", "program": "dft", "known_error": "In our tests without moments, this calculation in HSE06 put 15 measured lines of elements past Ti too low by 0.4 to 2.8 eV, so only differences between one element's crystals should be set against measurements."}, "notes": ["The hole leaves the supercell charged. The DFT code adds 0.16 eV for its periodic images, with the electrons' permittivity of 11.3 that it gives in r²SCAN.", "Counted from the valence band's top, an energy tells as much of that top as of the atom's charge, and a spectrum that is counted from the Fermi level would lie higher.", "The sites of Ga are numbered as the structure lists them, and a value without a site is the mean over its atoms.", "The energies are the calculation's own, with no measured line to set their scale. In the supercell, the DFT code's search for a lower state of the electrons was off. Satellites, vibrations and surfaces are left out.", "The remaining notes are on the crystal's structure and ground state.", "The gap in r²SCAN is typically 20 to 30% too narrow, by our tests."], "values": {"binding_energy_from_the_valence_band_top_eV": 1113.69, "binding_energy_from_the_valence_band_top_by_site_eV": {"Ga1": 1113.64, "Ga2": 1113.74}, "counted_from": "the valence band's top"}, "structure": {"cell": {"a": 11.278}, "sites": [["Ga", "16e", 0.1251, 0.1251, 0.1251], ["Ga", "16e", 0.6227, 0.6227, 0.6227], ["As", "4a", 0, 0, 0], ["As", "24g", -0.0001, 0.25, 0.25], ["P", "4b", 0.5, 0.5, 0.5]], "relaxed_in": "r²SCAN", "starting_structure": "an ordered model of a disordered alloy, made by putting other elements into a structure from the Materials Project or the Crystallography Open Database and relaxing it with the learned potential PET-OMat"}, "ground_state": {"method": "r²SCAN", "program": "dft", "energy_above_hull_meV_per_atom": 3, "magnetic_order": "none"}, "notes_on_the_results": {"notes": ["The same calculation in plain r²SCAN gives a mean of 1119.31 eV. Part of that difference is the core's own, and alike in all of the element's crystals."]}, "run_times": {"this_property": ["HSE06 single point (16 atoms, 32 k-points): 45 s on 16 vCPUs (AMD EPYC).", "r²SCAN DFPT permittivity and Born charges with their ground state (16 atoms, 5×5×5 k-mesh, further k-points of its own for the field's response): 34 s on 16 vCPUs (AMD EPYC).", "pydefect, image-charge correction: 2 s on 4 vCPUs (AMD EPYC).", "HSE06 ΔSCF core-level binding energy from a ground state and a spin-polarised core-hole run, 2 runs (64 atoms, 2×2×2 k-mesh): 24 to 38 min each on 32 vCPUs.", "r²SCAN single point (16 atoms, 32 k-points): 13 s on 4 vCPUs (Intel Xeon).", "r²SCAN ΔSCF core-level binding energy from a ground state and a spin-polarised core-hole run, 2 runs (64 atoms, 2×2×2 k-mesh): 2.0 to 2.1 min each on 16 vCPUs (AMD EPYC).", "Together these used 35 vCPU-hours."]}}